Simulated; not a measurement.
{"formula": "Ti2VCo", "space_group": "P4/mmm", "property": "Bader charges", "method": {"name": "r²SCAN, with Bader's analysis of the density", "program": "our DFT code", "known_error": "In our tests on over 100 crystals, our DFT code's and VASP's mean charges of an element differed by 0.01 e in the median, and by about 0.3 e at most, in perchlorates, where our DFT code's match a calculation with all the electrons."}, "notes": ["A Bader charge is not an oxidation state: in a salt it's usually smaller, and in an alloy it also counts how the atoms share the space.", "Our own script averages the atoms' charges, and gives any maximum of the density on a bond between two like atoms of a non-metal or metalloid to those atoms.", "Electrons between the atoms, as in an electride, count as an atom's unless the density has a maximum there.", "The remaining notes are on the crystal's structure and ground state.", "r²SCAN puts the magnetic metals Cr, Fe and Co too low in energy beside many of their compounds, so one that has been made can seem unstable, most of all where that element is among its competing phases.", "r²SCAN can give a metal moments that are too large, or that the real one lacks, and can choose the wrong order."], "caution": "The crystal's structure or ground state is in some doubt; see the notes after the results.", "values": {"mean_charges_e": {"Ti": 1.03, "V": -0.56, "Co": -1.5}, "mean_basin_volumes_Å3": {"Ti": 11.3, "V": 17.2, "Co": 18.2}}, "structure": {"cell": {"a": 3.051, "c": 6.234}, "sites": [["Ti", "2g", 0, 0, 0.264], ["V", "1c", 0.5, 0.5, 0], ["Co", "1d", 0.5, 0.5, 0.5]], "relaxed_in": "r²SCAN", "starting_structure": "a calculated one from the Alexandria database"}, "ground_state": {"method": "r²SCAN", "program": "our DFT code", "energy_above_hull_meV_per_atom": 6, "magnetic_order": "antiferromagnetic", "kind_of_order_is_decided_in_this_method": false}, "notes_on_the_results": {"notes": ["The remaining notes are on the crystal's structure and ground state.", "Learned potentials relaxed some other structures of this formula and put them higher, and DFT didn't calculate them, so one may still be lower.", "The magnetic order is undecided, since the lowest states are too close to rank with confidence.", "In its magnetic order, a distortion shifts atoms by up to 0.02 Å, which is averaged out in the structure that is given."]}, "run_times": {"this_property": ["Our DFT code, r²SCAN single point with Bader charges (16 atoms, 972 k-points, spin-polarised): 64 s on 16 vCPUs (AMD EPYC)."]}}